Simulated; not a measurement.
{"formula": "Gd2Cu2Tl", "space_group": "Cmmm", "property": "Mössbauer parameters", "of": {"nucleus": "155Gd"}, "method": {"name": "r²SCAN", "program": "dft", "known_error": "In our tests its isomer shifts missed 17 measured ones by 0.02 mm/s on average, of a range of 0.7."}, "notes": ["The parameters are for atoms at rest. Velocities are for the γ ray of 86.5 keV. The coupling is eQVzz, for the ground level's tabulated quadrupole moment Q of +1270 mb (Stone, IAEA, INDC(NDS)-0833, 2021).", "The isomer shift is against a source in SmPd₃, from the density at the nucleus by a straight line that is fitted to the measured shifts of 17 sites. Thirteen of those sites are in closely related silicides, and none is in an oxide. In our tests on three metals, Vzz was 0.4 to 1.6 times the measured one.", "Spin–orbit coupling is left out, which can move the gradients at and beside Gd and Tl. In our tests it moved some heavy elements' by next to nothing, and Bi's in Bi₂Se₃ by over half.", "The gradients are those of the magnetic state, whose order, uneven filling of the orbitals or slight distortion can give a site a gradient or an asymmetry that the structure's symmetry forbids.", "The remaining notes are on the crystal's structure and ground state.", "r²SCAN can choose the wrong magnetic order in a metal."], "values": {"sites": {"Gd": {"isomer_shift_mm_per_s": 0.3, "quadrupole_coupling_mm_per_s": -0.66, "Vzz_1e21_V_per_m2": -1.51, "asymmetry": 0.18, "Vzz_axis": "along c"}}}, "structure": {"cell": {"a": 4.194, "b": 14.11, "c": 3.719}, "sites": [["Gd", "4i", 0, 0.1343, 0], ["Cu", "4j", 0, 0.2975, 0.5], ["Tl", "2c", 0.5, 0, 0.5]], "relaxed_in": "r²SCAN", "starting_structure": "a calculated one, made by putting other elements into a structure from the Materials Project or the Crystallography Open Database and relaxing it with the learned potential PET-OMat"}, "ground_state": {"method": "r²SCAN", "program": "dft", "energy_above_hull_meV_per_atom": 0, "magnetic_order": "ferromagnetic"}, "notes_on_the_results": {"notes": ["No hyperfine field is given, since in our tests at Eu and Gd its contact part was 3 to 8 times the whole measured field."]}, "run_times": {"this_property": ["r²SCAN single point with electric field gradients, 2 runs (5 atoms, spin-polarised): 68 s (1,650 k-points) and 2.1 min (3,520 k-points) on 16 vCPUs (Intel Xeon)."]}}